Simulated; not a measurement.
{"material": "amorphous Ta₂Zr₂O₉ on Si", "family": "amorphous insulators on silicon, germanium and other cubic channels", "design": {"channel": "Si", "host": "Zr", "guest": "Ta", "share": 0.5, "nitrogen": 0}, "what": "one cell of amorphous Ta₂Zr₂O₉", "formula": "Ta16Zr16O72", "method": "Quenched from the melt with the learned potential PET-MAD, which also gave the vibrations, and relaxed with its cell in r²SCAN (our DFT code). The gap with vibrations is from one snapshot, so its difference from the gap at rest is noisy. A gap is at Γ. It passes over one filled level for every 20 anions, and up to as many empty ones that are spread over fewer than ten atoms. The optical permittivity is from r²SCAN in VASP.", "check_against_measurements": {"summary": "This method failed its check, against internal photoemission from one group on 12 channels and photoemission from seven groups on silicon. Between channels, a change in the insulator's conduction edge over the channel's valence edge was 0.68 eV off (root mean square), where 0.5 was allowed and predicting no change gives 0.70. A change of insulator was 0.69 eV off for electrons, against 0.64, and 0.87 for holes, against 0.92. Without silica, both were about twice as far off as predicting no change. Against internal photoemission, the conduction edges of insulators other than silica lay 0.5 eV too low on silicon, on average, and 0.5 eV too high on germanium. Barriers for holes were 0.7 eV too high on average, and Al₂O₃'s and HfO₂'s on silicon 0.9 to 2.3 eV too high. Nine of the alloy channels weren't compared, SiGe among them. The channel's gap, which the barrier for electrons subtracts, is unchecked, as are the density, the permittivity and the bonds.", "properties": {}}, "caveats": ["By our own rule, a cell is partly crystallised if its cations' strongest Bragg peak is over half a perfect crystal's. Glassy ones have 0.15 to 0.4 of it, and some lie between.", "The hybrid's gaps of these glasses can miss those of real films by about 2 eV either way. Silica's is 9.9 eV against a measured 8.9 (Afanas'ev and Stesmans, 2000)."], "quench_ps": 14.4, "partly_crystallised": false, "density_g_cm3": 6.175, "optical_permittivity_zz": 4.126, "gap_ev": {"r2scan": 4.188, "hse06": 5.261, "dielectric_dependent_pbe0": 5.958, "dielectric_dependent_pbe0_with_vibrations": 5.591}, "cations": {"Ta": {"anions_around": 5.375, "median_bond_angstrom": 1.951}, "Zr": {"anions_around": 6.125, "median_bond_angstrom": 2.119}}, "largest_force_left_ev_angstrom": 0.044, "structure_from_learned_potential": {"lattice_angstrom": [[11.422, 0.0, 0.0], [0.0, 11.422, 0.0], [0.0, 0.0, 11.422]], "sites_fractional": [["O", 0.4274, 0.3674, 0.1486], ["O", 0.8324, 0.1582, 0.3963], ["O", 0.572, 0.509, 0.4053], ["O", 0.0389, 0.1531, 0.9856], ["O", 0.6141, 0.3768, 0.9586], ["O", 0.4132, 0.2925, 0.8237], ["O", 0.337, 0.2802, 0.3508], ["O", 0.3322, 0.5999, 0.6179], ["Zr", 0.1857, 0.8195, 0.8484], ["O", 0.2262, 0.2939, 0.5625], ["Zr", 0.2898, 0.2143, 0.7298], ["O", 0.7793, 0.9552, 0.0291], ["O", 0.1763, 0.3664, 0.9752], ["Zr", 0.3918, 0.0108, 0.9572], ["Zr", 0.9259, 0.8572, 0.9752], ["O", 0.719, 0.8305, 0.4795], ["Ta", 0.2024, 0.4884, 0.8756], ["O", 0.2297, 0.4118, 0.7338], ["O", 0.7742, 0.5098, 0.887], ["O", 0.0957, 0.9335, 0.9477], ["Ta", 0.9641, 0.2584, 0.3976], ["Ta", 0.3627, 0.7628, 0.585], ["Zr", 0.3799, 0.6675, 0.0151], ["O", 0.9573, 0.284, 0.5587], ["O", 0.7911, 0.6118, 0.4445], ["O", 0.2357, 0.8061, 0.2559], ["Ta", 0.6515, 0.9123, 0.1442], ["O", 0.9732, 0.251, 0.2216], ["O", 0.5128, 0.0284, 0.7992], ["O", 0.7993, 0.7395, 0.7078], ["Ta", 0.0692, 0.2752, 0.0846], ["O", 0.1752, 0.0308, 0.5144], ["O", 0.9293, 0.9729, 0.5757], ["O", 0.8145, 0.7253, 0.941], ["O", 0.0166, 0.7448, 0.8525], ["O", 0.6655, 0.3513, 0.6935], ["Ta", 0.2705, 0.1628, 0.4543], ["O", 0.2777, 0.5019, 0.391], ["O", 0.3736, 0.4936, 0.9367], ["Ta", 0.459, 0.3464, 0.9723], ["O", 0.5603, 0.2064, 0.2568], ["O", 0.3223, 0.8256, 0.7293], ["O", 0.8511, 0.5783, 0.1439], ["Zr", 0.263, 0.4361, 0.2279], ["Zr", 0.0516, 0.0653, 0.8313], ["Ta", 0.2669, 0.4649, 0.546], ["Ta", 0.9417, 0.5924, 0.4912], ["O", 0.2056, 0.7864, 0.516], ["O", 0.3757, 0.1308, 0.5973], ["O", 0.5446, 0.6787, 0.9786], ["Zr", 0.3774, 0.8769, 0.3316], ["O", 0.3913, 0.9208, 0.5099], ["Zr", 0.5941, 0.3998, 0.2625], ["Zr", 0.5152, 0.9833, 0.6284], ["O", 0.8965, 0.3203, 0.794], ["O", 0.3338, 0.0261, 0.1182], ["O", 0.1076, 0.9224, 0.7149], ["O", 0.315, 0.585, 0.1525], ["O", 0.9379, 0.376, 0.0427], ["O", 0.3507, 0.06, 0.3418], ["O", 0.2257, 0.6516, 0.9068], ["O", 0.9952, 0.8096, 0.1342], ["Zr", 0.6148, 0.6811, 0.4812], ["Ta", 0.9084, 0.4408, 0.1953], ["O", 0.604, 0.5305, 0.1582], ["O", 0.7616, 0.3658, 0.2305], ["O", 0.1022, 0.4987, 0.5565], ["O", 0.6985, 0.0145, 0.2646], ["O", 0.0922, 0.4455, 0.1899], ["Ta", 0.5853, 0.4173, 0.5557], ["O", 0.0448, 0.5107, 0.8271], ["O", 0.8891, 0.9883, 0.8412], ["O", 0.2209, 0.2541, 0.1609], ["O", 0.3309, 0.8386, 0.9669], ["O", 0.5997, 0.0664, 0.4936], ["O", 0.7171, 0.1858, 0.8833], ["O", 0.4466, 0.1851, 0.0195], ["Zr", 0.0293, 0.3743, 0.6857], ["O", 0.903, 0.5226, 0.6453], ["O", 0.2636, 0.0759, 0.8424], ["Ta", 0.0747, 0.7835, 0.2724], ["O", 0.4298, 0.3911, 0.5772], ["Zr", 0.3813, 0.1756, 0.1953], ["O", 0.1154, 0.1984, 0.39], ["O", 0.9424, 0.4274, 0.375], ["O", 0.5307, 0.7955, 0.6224], ["O", 0.031, 0.6453, 0.3478], ["O", 0.9662, 0.7476, 0.5529], ["Zr", 0.699, 0.6198, 0.0413], ["Ta", 0.7439, 0.3466, 0.836], ["Zr", 0.6951, 0.0196, 0.873], ["Ta", 0.0837, 0.9015, 0.546], ["O", 0.0328, 0.8986, 0.3745], ["Ta", 0.8066, 0.8675, 0.6091], ["O", 0.7065, 0.7635, 0.1545], ["O", 0.4492, 0.7272, 0.4204], ["O", 0.5675, 0.9667, 0.0044], ["O", 0.6131, 0.5692, 0.6137], ["O", 0.1055, 0.2132, 0.745], ["Ta", 0.669, 0.143, 0.3716], ["O", 0.6993, 0.9667, 0.6926], ["Zr", 0.8916, 0.6241, 0.805], ["O", 0.6449, 0.3029, 0.4428], ["O", 0.5039, 0.8752, 0.2187]]}, "structure_after_r2scan": {"lattice_angstrom": [[11.249, -0.039, -0.118], [-0.039, 11.456, -0.072], [-0.118, -0.072, 11.493]], "sites_fractional": [["O", 0.4286, 0.3704, 0.1533], ["O", 0.8338, 0.1519, 0.3882], ["O", 0.5659, 0.505, 0.41], ["O", 0.0363, 0.1536, 0.9816], ["O", 0.6196, 0.3785, 0.9674], ["O", 0.4135, 0.2947, 0.8301], ["O", 0.3376, 0.2787, 0.3522], ["O", 0.3359, 0.5999, 0.6146], ["Zr", 0.1878, 0.8201, 0.8456], ["O", 0.2251, 0.2921, 0.5621], ["Zr", 0.292, 0.216, 0.7287], ["O", 0.7803, 0.9533, 0.0297], ["O", 0.1704, 0.3713, 0.9748], ["Zr", 0.3916, 0.0148, 0.9584], ["Zr", 0.9288, 0.858, 0.975], ["O", 0.7171, 0.828, 0.4809], ["Ta", 0.2061, 0.4897, 0.8755], ["O", 0.2324, 0.4124, 0.7341], ["O", 0.7751, 0.5096, 0.8868], ["O", 0.0991, 0.9352, 0.9451], ["Ta", 0.9643, 0.2572, 0.393], ["Ta", 0.3589, 0.7629, 0.5821], ["Zr", 0.3829, 0.675, 0.0215], ["O", 0.9573, 0.283, 0.5537], ["O", 0.7873, 0.6089, 0.4415], ["O", 0.2343, 0.8066, 0.2592], ["Ta", 0.6502, 0.9069, 0.1405], ["O", 0.9749, 0.2517, 0.2183], ["O", 0.5126, 0.0308, 0.7984], ["O", 0.7965, 0.7402, 0.7097], ["Ta", 0.0655, 0.2771, 0.0799], ["O", 0.1747, 0.033, 0.5168], ["O", 0.9261, 0.9764, 0.5779], ["O", 0.8176, 0.7226, 0.9424], ["O", 0.0186, 0.7449, 0.8521], ["O", 0.6621, 0.3481, 0.7013], ["Ta", 0.2739, 0.1614, 0.4532], ["O", 0.2778, 0.4995, 0.3922], ["O", 0.3767, 0.4948, 0.9457], ["Ta", 0.4617, 0.3483, 0.9788], ["O", 0.56, 0.2098, 0.2583], ["O", 0.3232, 0.8282, 0.725], ["O", 0.8542, 0.5791, 0.1464], ["Zr", 0.2645, 0.4404, 0.2271], ["Zr", 0.0532, 0.0651, 0.8281], ["Ta", 0.2684, 0.4627, 0.5457], ["Ta", 0.9404, 0.5933, 0.4911], ["O", 0.1983, 0.7854, 0.5167], ["O", 0.3786, 0.1317, 0.5974], ["O", 0.5477, 0.6821, 0.9793], ["Zr", 0.3827, 0.8746, 0.3265], ["O", 0.3908, 0.9189, 0.5061], ["Zr", 0.5942, 0.4039, 0.2647], ["Zr", 0.5147, 0.9833, 0.6284], ["O", 0.8977, 0.3227, 0.7902], ["O", 0.3329, 0.0272, 0.1179], ["O", 0.1066, 0.9224, 0.714], ["O", 0.3132, 0.5886, 0.1538], ["O", 0.9279, 0.374, 0.0417], ["O", 0.3541, 0.0588, 0.3407], ["O", 0.233, 0.6533, 0.9035], ["O", 0.9965, 0.8093, 0.1335], ["Zr", 0.612, 0.678, 0.4847], ["Ta", 0.9093, 0.4414, 0.1963], ["O", 0.6055, 0.5344, 0.1621], ["O", 0.7623, 0.3664, 0.233], ["O", 0.1027, 0.4987, 0.5571], ["O", 0.6833, 0.0088, 0.2663], ["O", 0.0913, 0.4483, 0.1876], ["Ta", 0.588, 0.414, 0.5599], ["O", 0.0467, 0.5133, 0.8238], ["O", 0.8884, 0.9854, 0.84], ["O", 0.2204, 0.2582, 0.158], ["O", 0.3331, 0.842, 0.9642], ["O", 0.5989, 0.0655, 0.4938], ["O", 0.7207, 0.1852, 0.8884], ["O", 0.4471, 0.1877, 0.0237], ["Zr", 0.03, 0.3736, 0.6823], ["O", 0.9017, 0.5243, 0.6418], ["O", 0.2631, 0.0784, 0.84], ["Ta", 0.071, 0.784, 0.2751], ["O", 0.4306, 0.3872, 0.582], ["Zr", 0.3799, 0.1767, 0.1969], ["O", 0.1159, 0.1947, 0.3872], ["O", 0.9459, 0.4268, 0.3747], ["O", 0.5305, 0.7932, 0.6204], ["O", 0.0279, 0.6463, 0.3491], ["O", 0.96, 0.7503, 0.553], ["Zr", 0.7022, 0.6171, 0.0413], ["Ta", 0.7467, 0.3444, 0.8416], ["Zr", 0.6952, 0.0192, 0.8734], ["Ta", 0.0805, 0.9053, 0.5453], ["O", 0.0268, 0.8997, 0.3749], ["Ta", 0.806, 0.8661, 0.6113], ["O", 0.7138, 0.7628, 0.1538], ["O", 0.4462, 0.7255, 0.4173], ["O", 0.5667, 0.9668, 0.002], ["O", 0.6175, 0.566, 0.6159], ["O", 0.106, 0.214, 0.744], ["Ta", 0.6666, 0.1422, 0.373], ["O", 0.6974, 0.9664, 0.6926], ["Zr", 0.891, 0.6243, 0.8046], ["O", 0.651, 0.3019, 0.4473], ["O", 0.4968, 0.8555, 0.2009]]}, "run_times": ["r²SCAN and HSE06 on the channel's crystal in our DFT code (8 atoms): 26 s on 16 vCPUs (Intel Xeon).", "melt, quench and vibrations of the glass with PET-MAD, 6 runs (104 atoms): 978 to 2,252 s each on 4 vCPUs (AMD EPYC, Intel Xeon).", "r²SCAN relaxation of the glass in our DFT code, 6 runs (104 atoms): 138 to 628 s each on 16 vCPUs (AMD EPYC, Intel Xeon).", "levels of the glass in our DFT code, once with HSE06 and twice with dielectric-dependent PBE0, 6 runs (104 atoms): 210 to 450 s each on 16 vCPUs (AMD EPYC).", "melt and quench of the insulator on the channel with PET-MAD, 10 runs (208 atoms): 458 to 1,160 s each on 16 vCPUs (AMD EPYC, Intel Xeon).", "r²SCAN relaxation of the stack in our DFT code, 10 runs (208 atoms): 94 to 381 s each on 16 vCPUs (AMD EPYC, Intel Xeon)."]}